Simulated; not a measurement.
{"material": "Fm-3m ErAs(100) on Pm-3m RuAl(110)", "family": "joints between two conductors", "design": {"substrate": "RuAl", "film": "ErAs", "fit": 1}, "method": "One abrupt interface between two stoichiometric slabs in vacuum, at 0 K, with the film strained to the substrate. Indices are on the axes of each space group's standard setting. Each crystal was relaxed beforehand in r²SCAN+rVV10 in VASP. The learned potential PET-MAD ranked its faces and endings, and with D3 chose the arrangement, and but for magnetic metals and some other magnets set the film's thinning and inner displacements and each slab's far face, which DFT holds as they are. r²SCAN+rVV10 in our DFT code (PAW, 480 eV, dipole correction) relaxed up to 6 Å on each side of the interface, and the same atoms of each slab alone, for up to three pairs of endings. The values are those of the pair with the highest work of separation less the cost of its two cuts, which is the potential's less what the bare slabs gain in DFT.", "check_against_measurements": {"summary": "The works were compared with published values for 30 pairs. The 6 pairs of solid elements, whose values rest on estimated surface energies, were 0.27 J/m² off (root mean square), but the 24 of a metal on a carbide, nitride or boride, mostly measured as liquid drops and then raised by 28% (the median by which the solid metals' calculated surface energies exceed their liquids' measured surface tensions), were 1.3 J/m² too high on average, and their differences hardly beat predicting none (1.15 against 1.26 J/m²). The work functions of 41 faces, nearly all of elements, were 0.31 eV off, and 0.11 eV too low on average. Works between other compounds, and the distance, are unchecked. About a fifth of the library was added after this comparison: most of its magnets, ordered alloys and semimetals, every crystal of over 24 atoms, and those with Pr, Nd or a noble gas.", "properties": {"work of separation": {"bar": "missed, with an error in a change of 1.18 J/m², against a bar of 0.45 and 1.44 for predicting no change", "least_change_taken_as_resolved": "1.45 J/m²"}, "contact potential": {"bar": "missed, with an error in a change of 0.41 eV, against a bar of 0.30 and 0.82 for predicting no change", "least_change_taken_as_resolved": "0.45 eV"}}}, "known_limit": "Where our DFT code holds a lanthanide's 4f shell in the core, it uses pslibrary's PAW files with an added f projector. That projector was set by agreement with VASP, so a repeat in VASP isn't wholly independent.", "warnings": ["The 4f electrons of Er are held in the core, as for a trivalent atom, by pslibrary's PAW files with an added f projector that was set by agreement with VASP.", "Nothing tests how far the two crystals would react in time, or whether this interface could be grown. Other faces, endings or oxygen contents can give very different values."], "caution": "Some of these results are doubtful; see the notes after them.", "substrate": {"formula": "RuAl", "space_group": "Pm-3m", "lattice_lengths_A": [2.979, 2.979, 2.979], "face": "(110)", "cells_in_the_ending": 1, "outer_planes_before_relaxing": "RuAl, RuAl at 2.1 Å", "on_the_relaxed_bare_face": "each element's outermost atom lies at a depth of 0.0 Å for Ru and 0.0 Å for Al", "bare_work_function_eV": 4.83}, "film": {"formula": "ErAs", "space_group": "Fm-3m", "lattice_lengths_A": [5.739, 5.739, 5.739], "face": "(100)", "cells_in_the_ending": 1, "outer_planes_before_relaxing": "ErAs, ErAs at 2.9 Å", "on_the_relaxed_bare_face": "each element's outermost atom lies at a depth of 0.0 Å for As and 0.2 Å for Er", "note": "The lattice lengths are the unstrained crystal's, and the bare levels the strained film's.", "bare_work_function_eV": 4.08}, "fit": "3 cells of ErAs(100) on 4 of RuAl(110), with [001] along [001], in 50.2 Å² and 78 atoms; the film is strained by +3.8% and −2.1% in the plane and +0.0% along its normal", "values": {"work_of_separation_J_per_m2": 2.44, "shortest_distance_across_A": 2.55, "contact_potential_eV": -0.75}, "standard_errors": {}, "definitions": {"work_of_separation_J_per_m2": "The energy to part the interface into two relaxed slabs, with the film still strained.", "shortest_distance_across_A": "The shortest distance between an atom of the substrate and one of the film.", "contact_potential_eV": "The film's work function less the substrate's, on the bare faces that join."}, "search": ["the learned potential PET-MAD, with D3's dispersion, relaxed 32 placings, and has a work of separation of 2.43 J/m² for this one", "RuAl ends, before relaxing and in one cell of its face, in RuAl, RuAl at 2.1 Å", "ErAs ends, before relaxing and in one cell of its face, in ErAs, ErAs at 2.9 Å", "the potential has no spin, and was given Y in place of Er"], "other_endings": [], "bonding": "shortest distance across 2.55 Å (As–Al, the film's atom first); contacts within 1.17 times their covalent radii and 0.7 Å of both atoms' shortest: As–Al 4.0 per nm² at 2.55 Å, As–Ru 12.0 per nm² at 2.63–2.77 Å, Er–Ru 12.0 per nm² at 2.84–3.08 Å, Er–Al 8.0 per nm² at 2.88–3.20 Å", "structure": {"cell_A": [[-5.957, 0.0, 0.0], [-2.979, -8.425, 0.0], [0.0, 0.0, 38.4]], "symbols": "Ru Al Ru Al Ru Al Ru Al Ru Al Ru Al Ru Al Ru Al Ru Al Ru Al Ru Al Ru Al Ru Al Ru Al Ru Al Ru Al Ru Al Ru Al Ru Al Ru Al Ru Al Ru Al Ru Al Ru Al Er As Er As Er As Er As Er As Er As Er As Er As Er As Er As Er As Er As Er As Er As Er As", "substrate_atoms": 48, "positions_from_the_learned_potential_A": [[-5.95, -2.11, 6.92], [-4.46, -4.22, 6.95], [-5.96, -4.22, 9.02], [-4.47, -2.11, 8.99], [-5.96, -2.11, 11.09], [-4.47, -4.21, 11.11], [-5.96, -4.21, 13.22], [-4.47, -2.11, 13.17], [-5.93, -2.12, 15.27], [-4.47, -4.21, 15.38], [-5.96, -4.21, 17.7], [-4.47, -2.03, 17.3], [-2.98, -2.11, 6.92], [-7.44, -4.22, 6.95], [-2.98, -4.22, 9.02], [-1.49, -2.11, 8.99], [-2.98, -2.11, 11.09], [-7.45, -4.21, 11.11], [-2.98, -4.21, 13.22], [-1.49, -2.11, 13.19], [-3.0, -2.12, 15.27], [-7.45, -4.22, 15.37], [-2.98, -4.22, 17.69], [-1.49, -2.14, 17.16], [-5.95, -6.32, 6.92], [-1.49, -0.0, 6.95], [-2.98, -0.0, 9.02], [-4.47, -6.32, 8.99], [-5.96, -6.32, 11.09], [-1.49, -0.0, 11.11], [-5.96, -8.42, 13.2], [-4.47, -6.32, 13.19], [-5.98, -6.3, 15.27], [-1.49, -0.0, 15.26], [-2.89, -0.0, 17.46], [-4.47, -6.29, 17.16], [-2.98, -6.32, 6.92], [-4.46, -0.0, 6.95], [-5.96, -0.0, 9.02], [-7.44, -6.32, 8.99], [-2.98, -6.32, 11.09], [-4.47, -0.0, 11.11], [-8.93, -8.42, 13.2], [-7.45, -6.32, 13.17], [-2.96, -6.3, 15.27], [-4.47, -0.0, 15.3], [-0.09, -0.0, 17.45], [-7.45, -6.39, 17.31], [-7.45, -8.42, 31.33], [-4.47, -8.42, 31.48], [-1.49, -0.0, 28.54], [-7.45, -8.42, 28.51], [-4.47, -0.0, 25.62], [-1.49, -0.0, 25.62], [-4.47, -8.42, 22.71], [-7.45, -8.42, 22.71], [-4.47, -0.0, 19.8], [-1.49, -0.0, 19.6], [-1.5, -2.81, 31.33], [-4.47, -2.81, 31.48], [-4.47, -2.81, 28.54], [-1.49, -2.81, 28.51], [-1.49, -2.81, 25.62], [-4.47, -2.81, 25.62], [-4.47, -2.81, 22.72], [-1.49, -2.8, 22.78], [-1.5, -2.74, 19.98], [-4.48, -2.96, 19.67], [-4.47, -5.61, 31.33], [-7.45, -5.61, 31.48], [-7.45, -5.62, 28.54], [-4.47, -5.62, 28.51], [-4.47, -5.62, 25.62], [-7.45, -5.62, 25.62], [-7.45, -5.61, 22.72], [-4.47, -5.62, 22.78], [-4.47, -5.69, 19.98], [-7.45, -5.47, 19.68]], "relaxed_positions_A": [[-5.95, -2.11, 6.92], [-4.46, -4.22, 6.95], [-5.96, -4.22, 9.02], [-4.47, -2.11, 8.99], [-5.96, -2.11, 11.09], [-4.47, -4.21, 11.11], [-5.96, -4.21, 13.23], [-4.47, -2.11, 13.18], [-5.93, -2.12, 15.28], [-4.47, -4.21, 15.39], [-5.96, -4.21, 17.72], [-4.47, -2.01, 17.32], [-2.98, -2.11, 6.92], [-7.44, -4.22, 6.95], [-2.98, -4.22, 9.02], [-1.49, -2.11, 8.99], [-2.98, -2.11, 11.09], [-7.45, -4.21, 11.11], [-2.98, -4.21, 13.23], [-1.49, -2.1, 13.19], [-3.0, -2.12, 15.28], [-7.45, -4.22, 15.39], [-2.98, -4.21, 17.73], [-1.49, -2.15, 17.16], [-5.95, -6.32, 6.92], [-1.49, -0.0, 6.95], [-2.98, -0.0, 9.02], [-4.47, -6.32, 8.99], [-5.96, -6.32, 11.09], [-1.49, -0.0, 11.11], [-5.97, -8.43, 13.2], [-4.47, -6.33, 13.19], [-5.98, -6.31, 15.28], [-1.49, -0.0, 15.27], [-2.86, 0.0, 17.48], [-4.47, -6.27, 17.16], [-2.98, -6.32, 6.92], [-4.46, -0.0, 6.95], [-5.96, -0.0, 9.02], [-7.44, -6.32, 8.99], [-2.98, -6.32, 11.09], [-4.47, -0.0, 11.11], [-8.92, -8.43, 13.2], [-7.45, -6.31, 13.18], [-2.95, -6.31, 15.28], [-4.47, -0.0, 15.35], [-0.12, -0.0, 17.48], [-7.44, -6.42, 17.32], [-7.45, -8.42, 31.26], [-4.47, -8.42, 31.4], [-1.49, 0.0, 28.46], [-7.45, -8.42, 28.43], [-4.47, -0.0, 25.54], [-1.49, -0.0, 25.54], [-4.47, -8.43, 22.69], [-7.45, -8.43, 22.67], [-4.47, -0.0, 19.81], [-1.49, -0.0, 19.72], [-1.49, -2.8, 31.26], [-4.47, -2.8, 31.4], [-4.47, -2.81, 28.46], [-1.49, -2.81, 28.43], [-1.49, -2.81, 25.54], [-4.47, -2.81, 25.54], [-4.47, -2.81, 22.7], [-1.49, -2.81, 22.73], [-1.49, -2.75, 19.98], [-4.47, -2.95, 19.69], [-4.47, -5.61, 31.26], [-7.45, -5.61, 31.4], [-7.45, -5.62, 28.46], [-4.47, -5.61, 28.43], [-4.47, -5.62, 25.54], [-7.45, -5.62, 25.54], [-7.45, -5.62, 22.7], [-4.47, -5.61, 22.73], [-4.47, -5.68, 19.98], [-7.45, -5.48, 19.69]], "largest_force_eV_per_A": 0.028}, "notes_on_the_results": {"warnings": ["ErAs has few states at its Fermi level, which its faces, strain or doping can therefore move, and it's calculated without spin–orbit coupling."]}, "run_times": ["structure search with the learned potential PET-MAD and D3 (78 atoms): 138 s on 16 vCPUs (AMD EPYC).", "r²SCAN+rVV10 relaxation of a slab in our DFT code, 3 runs (30 to 78 atoms): 61 to 140 s each on 16 vCPUs (AMD EPYC, Intel Xeon).", "r²SCAN+rVV10 single point of a slab in our DFT code (78 atoms): 266 s on 60 vCPUs (Intel Xeon).", "r²SCAN+rVV10 single point of a slab in our DFT code, 2 runs (30 to 48 atoms): 99 to 317 s each on 16 vCPUs (AMD EPYC, Intel Xeon)."]}